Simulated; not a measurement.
{"formula": "TbTaO4", "space_group": "P2/c", "property": "lattice thermal conductivity", "of": {"temperature_K": 600}, "method": {"name": "the phonons' Boltzmann equation with three-phonon, four-phonon and isotope scattering, and wave-like tunnelling between branches, on forces from r²SCAN", "program": "Our DFT code, phono3py 4.13 and FourPhonon 1.3, with our own scripts for the force constants", "known_error": "In our test of r²SCAN near 300 K on 7 crystals with such strongly damped phonons, it was typically a factor of 1.4 from the measured value, and mostly too low."}, "notes": ["The crystal is taken as perfectly ordered, and any mixing of its elements on one kind of site, as in a solid solution, would usually lower the conductivity, and greatly if their masses differ widely.", "The conductivity is a mean over directions, for the perfect lattice as it is at 0 K, whether or not that survives to this temperature.", "The force constants were fitted to the forces in 118 randomly displaced supercells, with Born charges found by perturbation theory in our DFT code with r²SCAN.", "The strongest bonds set the cubic forces' share, which says little of a loosely held atom.", "The carriers' medians are weighted by the heat that each mode carries, and that of the free path needn't be the product of the other two. These medians follow whichever modes still carry the heat, so more scattering can raise them.", "Branches are counted from the lowest at each wavevector.", "The phonons' mesh has 729 wavevectors, and a listed mode's share of the heat is that of all its equivalent wavevectors together. The modes nearest Γ also stand for the longer waves that the mesh misses, so their shares, and those of the lowest frequencies, depend on the mesh.", "Tunnelling between branches is in the conductivity, and is left out of the shares of the heat and of the medians.", "The 4f levels of Tb, which scatter phonons and hold heat in a real crystal, are left out.", "Wavevectors q are in the reciprocal axes of the conventional cell.", "Our tests of these vibrations against measurement had no crystal with a partly filled 4f shell in the core.", "The values leave out spin–orbit coupling.", "The remaining notes are on the crystal's structure and ground state.", "Tb is calculated as trivalent, with its 4f electrons held in the core, so their moment and levels are left out. Its PAW file is pslibrary's, regenerated with an added f projector that was set by agreement with VASP.", "Tb's filled 4f level can really lie above the anions' bands, and narrow the gap greatly.", "The gap in r²SCAN is usually too narrow, unless a real 4f level lies inside it.", "The ground state's values with spin–orbit coupling are our DFT code's without it, plus the changes that VASP finds in r²SCAN, since our DFT code can't add it with our PAW files that hold 4f electrons in the core."], "caution": "Some of these results are doubtful; see the notes after them.", "structure": {"cell": {"a": 5.13, "b": 5.462, "c": 5.323, "beta": 96.57}, "sites": [["Tb", "2e", 0, 0.2352, 0.25], ["Ta", "2f", 0.5, 0.6945, 0.25], ["O", "4g", 0.252, 0.0838, 0.6008], ["O", "4g", 0.2684, 0.4381, 0.9902]], "relaxed_in": "r²SCAN", "starting_structure": "a calculated one from the Materials Project"}, "values": {"conductivity_W_per_m_K": 3.8, "conductivity_by_axis_W_per_m_K": {"a": 4.2, "b": 2.9, "c": 4.2}, "principal_conductivities_W_per_m_K": [2.9, 3.8, 4.6], "isotopically_pure_conductivity_W_per_m_K": 3.8, "conductivity_in_100_nm_grains_W_per_m_K": 3.0, "conductivity_by_axis_within_one_100_nm_grain_W_per_m_K": {"a": 3.3, "b": 2.4, "c": 3.3}, "frequency_below_which_heat_is_carried_in_100_nm_grains_cm-1": {"50%": 84, "90%": 435}, "percent_of_heat_by_the_lowest_three_branches_in_100_nm_grains": 61, "lattice_thermal_diffusivity_mm2_per_s": 1.2, "isochoric_heat_capacity_MJ_per_m3_K": 3.1, "heat_carriers": {"median_free_path_nm": 12, "median_speed_km_per_s": 2.8, "median_lifetime_ps": 4.2, "percent_of_heat_capacity_that_carries_half_the_heat": 1.2}, "frequency_below_which_heat_is_carried_cm-1": {"50%": 68, "90%": 371}, "percent_of_heat_by_frequency_cm-1": {"0 to 100": 68, "100 to 200": 15, "200 to 300": 4, "300 to 400": 4, "400 to 500": 3, "500 to 600": 2, "over 600": 5}, "percent_of_heat_by_branch": {"1": 18, "2": 27, "3": 24, "4": 2, "5": 3, "6": 2, "7 to 36": 24}, "modes_that_carry_the_most_heat": [{"branch": 3, "at": "q = (1/9, 0, 0)", "equivalent_wavevectors": 2, "frequency_cm-1": 44, "speed_km_per_s": 5.9, "lifetime_ps": 28, "percent_of_heat": 4.5}, {"branch": 3, "at": "q = (0, 0, 1/9)", "equivalent_wavevectors": 2, "frequency_cm-1": 42, "speed_km_per_s": 5.9, "lifetime_ps": 27, "percent_of_heat": 4.1}, {"branch": 2, "at": "q = (1/9, 0, 1/9)", "equivalent_wavevectors": 2, "frequency_cm-1": 34, "speed_km_per_s": 3.1, "lifetime_ps": 46, "percent_of_heat": 1.6}, {"branch": 3, "at": "q = (0, 1/9, 1/9)", "equivalent_wavevectors": 4, "frequency_cm-1": 51, "speed_km_per_s": 5.2, "lifetime_ps": 7.7, "percent_of_heat": 1.5}, {"branch": 2, "at": "q = (1/9, 0, −1/9)", "equivalent_wavevectors": 2, "frequency_cm-1": 30, "speed_km_per_s": 3.0, "lifetime_ps": 41, "percent_of_heat": 1.5}, {"branch": 2, "at": "q = (1/9, 1/9, 0)", "equivalent_wavevectors": 4, "frequency_cm-1": 30, "speed_km_per_s": 3.0, "lifetime_ps": 22, "percent_of_heat": 1.5}, {"branch": 2, "at": "q = (0, 1/9, 0)", "equivalent_wavevectors": 2, "frequency_cm-1": 21, "speed_km_per_s": 3.1, "lifetime_ps": 33, "percent_of_heat": 1.3}, {"branch": 2, "at": "q = (0, 1/9, 1/9)", "equivalent_wavevectors": 4, "frequency_cm-1": 30, "speed_km_per_s": 3.1, "lifetime_ps": 18, "percent_of_heat": 1.3}], "heat_capacity_weighted_anharmonic_linewidth_percent_of_frequency": 4.1, "cubic_forces_at_classical_thermal_displacements_percent_of_harmonic": 20, "four_phonon_percent_of_heat_carrying_phonons_scattering": 9, "tunnelling_percent_of_conductivity": 13}, "ground_state": {"method": "r²SCAN", "program": "our DFT code", "energy_above_hull_meV_per_atom": 0, "magnetic_order_without_4f_moments": "none"}, "notes_on_the_results": {"notes": ["The direction of the lowest principal value lies along b.", "The conductivity would be 9% higher without four-phonon scattering, and unchanged in the relaxation-time approximation.", "Our own correction for the longest sound waves, which phono3py's mesh samples poorly, gives 11% of the conductivity.", "The grains' walls are taken to scatter every phonon. The conductivity in grains includes 0.49 W/(m K) of tunnelling, which was calculated again with the walls' scattering added to the modes' widths. The values by axis within one grain include tunnelling.", "Tunnelling isn't calculated again for the mean values without four-phonon scattering and with one isotope of each element, but is held at 0.49 W/(m K).", "By the fitted force constants, the lowest optical mode at Γ is 110 cm⁻¹, with 54% of its kinetic energy on Tb and 43% on Ta; and the lowest mode of the waves that double the cell, at q = (0, 1/2, 0), is 68 cm⁻¹, with 48% of its kinetic energy on Tb and 45% on Ta. A mode can be low because its atoms are heavy, so these shares needn't show which atom is held most loosely.", "At 600 K its phonons are strongly damped. Heat then also shifts their frequencies, which is left out, and can change the value by a third or more.", "A separate calculation of its harmonic spectrum, by frozen waves, found no imaginary mode at its own wavevectors."]}, "run_times": {"this_property": ["Drawing of randomly displaced supercells: 1 s on 4 vCPUs (Intel Xeon).", "Our DFT code, r²SCAN single point, 54 runs: from 9 s (60 atoms, 6 k-points) to 17 s (60 atoms, 2×2×2 k-mesh) on 16 vCPUs (AMD EPYC), summing to 11 min.", "Our DFT code, r²SCAN single point, 68 runs: from 7 s (36 atoms, 6 k-points) to 27 s (48 atoms, 2×2×2 k-mesh) on 4 vCPUs (AMD EPYC), summing to 20 min.", "Our DFT code, r²SCAN DFPT permittivity and Born charges with their ground state (12 atoms, 72 k-points, 288-point k-mesh for the field's response in a reduced basis, 8×8×8 k-mesh for the sum of the electric susceptibility): 94 s on 16 vCPUs (AMD EPYC).", "phono3py and FourPhonon, phonon Boltzmann transport with three-phonon scattering and randomly sampled four-phonon processes, after a fit of force constants to given forces (12 atoms, 729 three-phonon q-points): 7.5 min on 16 vCPUs (AMD EPYC).", "Together these used 6.5 vCPU-hours."]}}